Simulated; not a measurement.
{"formula": "NaFe2(SO3)2(OH)·H2O", "space_group": "P-1", "property": "band gap and magnetic moments under pressure", "method": {"name": "r²SCAN+U+rVV10 (U = 2.5 eV on Fe), from cells of slightly less and more volume with the shape and atoms relaxed, at 0 K", "program": "dft", "known_error": "In our tests of r²SCAN on nine mostly stiff crystals without moments, the gap's dE/d ln V was on average 1.0 eV from the measured one and its dE/dP 7 meV per GPa, though a soft crystal's error per GPa can be many times that, and those tests say nothing of a magnet's slopes."}, "notes": ["Its molecules, chains or layers are only weakly bound to one another, so the modulus, and any slope per GPa, is rough.", "The remaining notes are on the crystal's structure and ground state.", "In our tests on oxides, the gap in r²SCAN with a U missed measured ones by 0.5 eV on average, and was about as often too wide as too narrow.", "r²SCAN+U+rVV10 can choose the wrong magnetic order, or give one to a crystal that really has none."], "caution": "Some of these results are doubtful; see the notes after them.", "structure": {"cell": {"a": 6.304, "b": 7.754, "c": 8.967, "alpha": 101.59, "beta": 109.39, "gamma": 111.32}, "sites": [["Na", "2i", 0.0756, 0.1849, 0.4177], ["Fe", "1a", 0, 0, 0], ["Fe", "1d", 0.5, 0, 0], ["Fe", "2i", 0.3156, 0.8302, 0.309], ["H", "2i", 0.0574, 0.5567, 0.7694], ["H", "2i", 0.1056, 0.7124, 0.9924], ["H", "2i", 0.1948, 0.4449, 0.233], ["S", "2i", 0.2563, 0.2546, 0.8005], ["S", "2i", 0.4323, 0.6897, 0.6474], ["O", "2i", 0.0118, 0.8373, 0.3482], ["O", "2i", 0.0831, 0.5063, 0.2026], ["O", "2i", 0.2032, 0.8518, 0.0683], ["O", "2i", 0.2351, 0.0771, 0.8624], ["O", "2i", 0.2907, 0.2571, 0.2421], ["O", "2i", 0.3208, 0.7345, 0.7694], ["O", "2i", 0.4166, 0.2591, 0.7055], ["O", "2i", 0.4592, 0.8535, 0.5706]], "relaxed_in": "r²SCAN+U+rVV10 (U = 2.5 eV on Fe)", "starting_structure": "a calculated one from the Materials Project"}, "values": {"gap_slope_with_pressure_meV_per_GPa": -64.5, "gap_slope_with_log_volume_eV": 2.8, "least_direct_gap_slope_with_log_volume_eV": 0.79, "log_moment_slope_with_log_volume": 0.02, "hydrostatic_bulk_modulus_GPa": 43.4}, "ground_state": {"method": "r²SCAN+U+rVV10", "program": "dft", "energy_above_hull_meV_per_atom": 73, "band_gap_eV": 2.91, "magnetic_order": "ferrimagnetic"}, "notes_on_the_results": {"notes": ["With 2% less and more volume (steps of 0.02 in ln V), and the shape and atoms relaxed, in the same magnetic order, the pressure changes by +0.92 and −0.81 GPa, which is a bulk modulus of 43.4 GPa. Each 1% of volume changes a by 0.18%, b by 0.45% and c by 0.19%, and the angles too.", "The r²SCAN+U+rVV10 gap changes by −52 meV when squeezed and by +60 meV when stretched, so dE/d ln V is 2.80 eV and dE/dP is −64.5 meV per GPa.", "The least direct gap changes by −16 meV when squeezed and by +15 meV when stretched, so its dE/d ln V is 0.79 eV and its dE/dP is −18.2 meV per GPa.", "The integral of the spin density's size, which is 0.49 μB per atom, changes by −0.05% when squeezed and by +0.04% when stretched, so d ln m/d ln V is 0.02.", "A slope of under 1 eV in the volume is within the method's error, so even its sign is unsure.", "The remaining notes are on the crystal's structure and ground state.", "Its opposed Fe moments are equal, as in an antiferromagnet, and it counts as ferrimagnetic only because no symmetry relates their sites."]}, "run_times": {"this_property": ["r²SCAN+U+rVV10 relaxation in a fixed cell, 11 runs (32 atoms, 120 k-points, spin-polarised): from 1.8 min (2 steps) to 5.9 min (8 steps) on 16 vCPUs (AMD EPYC), summing to 42 min.", "r²SCAN+U+rVV10 single point with band energies, 3 runs (32 atoms, 120 k-points, spin-polarised): from 60 s (bands at 76 k-points) to 69 s (bands at 77 k-points) on 16 vCPUs (AMD EPYC), summing to 3.1 min.", "Together these used 12 vCPU-hours."]}}